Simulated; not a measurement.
{"formula": "Na2Cd2PoO6", "space_group": "C2/m", "property": "orbital make-up of the electronic states", "method": {"name": "r²SCAN, with Löwdin's projections of the states", "program": "our DFT code", "known_error": "In our tests on 61 crystals, our DFT code and VASP agreed within 0.05 eV on a centre and 1 point on a share nine times in ten, but another choice of orbitals often changes a share by 10 to 60% of itself, and typically moves a centre by 0.1 eV, or by 0.3 for an early metal's d and 0.7 for a metal's p."}, "notes": ["Our DFT code projects the states on free atoms' orbitals, made orthogonal by Löwdin's method, and our own script averages over energy, so counts and shares are approximate.", "A shell's centre is the mean energy of the middle 80% of its filled states, over all its element's atoms, and its marks are the means around their 10% and 90% points. Its count includes its share of the bonds, so a formally empty shell has one too.", "What a shell has below the lowest energy that is counted, as in the 2s bands of N, O and F, is left out, so its count can be short.", "In our tests against measurement (in arXiv:1505.05245 and arXiv:2007.11150), r²SCAN put the d states of Zn and Cd 1.6 to 3.2 eV too high.", "Energies are from the valence-band top, and states are counted down to −12 eV, or −17 for Cd 4d. A shell may have gaps between its marks, so its centre is a mean and needn't be a level. Weight in a distant band can pull a mark far out, and the centre too.", "The shares of the highest filled and the lowest empty state are means over any states that are degenerate with them. Those within 0.3 eV can differ, since a flatter band nearby can outweigh that state.", "These states are calculated without spin–orbit coupling, which would split Po 6p.", "The remaining notes are on the crystal's structure and ground state.", "Nearly all the compounds of Po from which the hull is built are copies of like elements' compounds, so a missing competing phase is likelier than usual.", "The gap of an oxide of Zn, Cd, In or tetravalent Sn in r²SCAN is often half the real one."], "caution": "Some of these results are doubtful; see the notes after them.", "values": {"filled_shells": {"Cd 4d": {"electrons_per_atom": 9.9, "centre_eV": -6.44, "lower_mark_eV": -6.8, "upper_mark_eV": -4.9}, "Po 6p": {"electrons_per_atom": 1.4, "centre_eV": -4.34, "lower_mark_eV": -6.2, "upper_mark_eV": -3.5}, "O 2p": {"electrons_per_atom": 5.1, "centre_eV": -2.0, "lower_mark_eV": -4.9, "upper_mark_eV": -0.4}}, "shares_within_0.3_eV_of_the_valence_band_top_percent": {"O 2p": 90, "Cd 4d": 8, "the rest": 1}, "shares_within_0.3_eV_of_the_conduction_band_bottom_percent": {"O 2p": 48, "Cd 4d": 1, "the rest": 52}, "shares_of_the_highest_filled_state_percent": {"O 2p": 92, "Cd 4d": 7, "the rest": 1}, "shares_of_the_lowest_empty_state_percent": {"O 2p": 42, "Cd 4d": 1, "the rest": 58}}, "structure": {"cell": {"a": 5.864, "b": 9.744, "c": 5.848, "beta": 110.48}, "sites": [["Na", "4g", 0, 0.1765, 0], ["Cd", "4h", 0, 0.3383, 0.5], ["Po", "2c", 0, 0, 0.5], ["O", "4i", 0.2179, 0, 0.2907], ["O", "8j", 0.2151, 0.1543, 0.7118]], "relaxed_in": "r²SCAN", "starting_structure": "a guess, made by putting other elements into another crystal's structure, with its cell estimated from like compounds, by learned potentials and a fit to DFT's volumes"}, "ground_state": {"method": "r²SCAN", "program": "our DFT code", "energy_above_hull_meV_per_atom": 12, "magnetic_order": "none"}, "notes_on_the_results": {"notes": ["The rest of the states lies in shells that aren't named, such as most elements' outer s, or in no orbital, as between the atoms. At the conduction-band bottom it is so large that the named shells are a poor description. Most metals' empty p shells aren't projected on, so their neighbours' counts and shares take in part of that weight."]}, "run_times": {"this_property": ["Our DFT code, r²SCAN single point with density of states (11 atoms, 180 k-points, 1,440-point k-mesh for the density of states): 42 s on 16 vCPUs (Intel Xeon)."]}}